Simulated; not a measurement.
{"formula": "Cd2SeS", "space_group": "P-4m2", "property": "point defect", "of": {"defect": "F on Se's site"}, "method": {"name": "r²SCAN+rVV10 supercell at one k-point, searched from several starting structures in PBEsol, corrected for its size, and set against HSE06's band edges", "program": "VASP 6.6.1, with our DFT code for the band edges and the permittivity, and pydefect 0.10.1 for the correction"}, "notes": ["Charges from +1 to −1 were calculated, in a supercell of 48 atoms whose images lie 11.2 Å apart. There, at one mean-value k-point, away from Γ, VASP relaxed ten defect structures with PBEsol, and then, with r²SCAN+rVV10, the best at each charge that the defect held. A relaxation stops, often at its first step in the second functional, once it is predicted to gain under 4 meV more in the first or 8 meV in the second, and that gain is counted. One that runs out of steps may have up to 50 meV left. The size correction (after Kumagai and Oba) uses a static permittivity of 9.4.", "The remaining notes are on the crystal's structure and ground state.", "The gap in r²SCAN+rVV10 is typically 20 to 30% too narrow, by our tests."], "caution": "Some of these results are doubtful; see the notes after them.", "structure": {"cell": {"a": 4.226, "c": 5.973}, "sites": [["Cd", "2g", 0, 0.5, 0.2621], ["Se", "1a", 0, 0, 0], ["S", "1c", 0.5, 0.5, 0.5]], "relaxed_in": "r²SCAN+rVV10", "starting_structure": "a calculated one from the Open Quantum Materials Database"}, "values": {"host_band_gap_eV": 1.76, "stable_charges": [1, -1], "further_charges_may_be_stable": true, "transition_levels": [{"charges": "+1/-1", "above_valence_band_eV": 1.68, "below_conduction_band_eV": 0.08}], "formation_energy_with_fermi_level_at_valence_band_top_eV": {"+1": -0.32, "-1": 3.03}, "formation_energy_with_fermi_level_in_mid_gap_eV": 0.56, "growth_for_these_energies": {"favours_the_defect": "most", "chemical_potentials_from_elements_at_0_K_eV": {"F": -3.79, "Se": -1.45}, "in_equilibrium_with": ["the phases into which the crystal would decompose, in its place", "elemental Cd", "solid CdSe from the Materials Project", "solid CdF₂ from the Materials Project"]}}, "ground_state": {"method": "r²SCAN+rVV10", "program": "our DFT code", "energy_above_hull_meV_per_atom": 7, "magnetic_order": "none"}, "notes_on_the_results": {"notes": ["Aligned by the mean electrostatic potential, HSE06's valence-band top lies 0.31 eV below r²SCAN+rVV10's, and its conduction-band bottom 0.25 eV above r²SCAN+rVV10's, whose gap is 1.20 eV with the supercell's settings. Unless it is said below, a deep level stays put while those edges move, so its depth changes by that edge's shift.", "The level (+1/−1) takes more than one electron at once, but there the charge 0 lies 0.06 eV higher by a hydrogen-like estimate, so near that a negative U isn't shown.", "At a charge of +1, it has 3 Cd at 2.34 to 2.36 Å, where Se had 4 Cd at 2.63 Å (of which 1 Cd is now 3.29 Å away), and lies 0.3 Å off the site. At a charge of −1, it has 2 Cd at 2.19 Å, where Se had 4 Cd at 2.63 Å (of which 2 Cd are now 2.94 to 3.04 Å away), and lies 1.2 Å off the site, and 2 Cd atoms have moved 0.7 to 0.8 Å towards the defect's site.", "These energies put the crystal 7 meV per atom above its competing phases of other formulas, which is within the functional's error, so it is taken as level with them, which narrows the chemical potentials' range or fixes them.", "F₂ is taken as no richer than at 1000 K and 1 bar, and all else is at 0 K. With the Fermi level less than 0.32 eV above the valence-band top its energy is below zero, so it would form until it had pushed the Fermi level back.", "The level (+1/−1) lies so near the conduction-band bottom that the charge −1 may not be stable. Only the nearest neighbours are listed, so longer bonds may be left out."], "on_the_method": {"known_error": "Twenty donors' levels were 0.15 eV from measured ones on average, but the seven deeper than 0.1 eV were 0.4 off and the worst 1.4; formation energies were 0.5 eV off for Schottky and Frenkel pairs, nearly all in halides, and a like calculation of neutral oxygen vacancies was 0.8 eV off."}}, "run_times": {"this_property": ["Our DFT code, r²SCAN single point, 2 runs (4 atoms): 4 s (96 k-points) and 8 s (392 k-points) on 4 vCPUs (AMD EPYC).", "Our DFT code, r²SCAN single point with band energies, 2 runs (4 atoms, 96 k-points): 6 s (bands at 3 k-points) and 7 s (bands at 78 k-points) on 4 vCPUs (AMD EPYC).", "Our DFT code, HSE06 single point with band energies (4 atoms, 245 k-points, bands at 1 k-point): 75 s on 16 vCPUs (Intel Xeon).", "Our DFT code, r²SCAN single point with band energies (4 atoms, 245 k-points, bands at 4 k-points): 10 s on 4 vCPUs (Intel Xeon).", "Our DFT code, r²SCAN DFPT Γ-point phonons, permittivity and Born charges with their ground state (4 atoms, 216 k-points, 1,000-point k-mesh for the density and further k-points of its own for the field's response): 3.3 min on 4 vCPUs (Intel Xeon).", "pydefect, finite-size charge corrections, 8 runs: 2 s each on 4 vCPUs, summing to 16 s.", "Its runs, timed or not, include those on the perfect crystal, and any on an element, but not those behind its hull of competing phases."]}}